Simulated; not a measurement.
{"case": "H as an interstitial at the interface of NiSi(101) on Si(111)", "method": "The results below are calculated by density functional theory, and not measured. Each follows the name of its functional. The learned potential PET-MAD relaxed 323 starting structures. From its lowest, the roomiest holes, forms found in other regions and displacements of the best, r²SCAN in our DFT code (PAW, 500 eV, Gaussian smearing of 0.1 eV) relaxed 34 to 0.02 eV/Å on a shifted 3×3 k-mesh, and gave the listed sites' values on 6×6. The slab has a dipole correction. Its two ends are held, at the distance that PET-MAD's relaxation or else the clean cell gave, unless r²SCAN's stress across it was over 0.3 GPa and so reset that. HSE06, also in our DFT code, ran on the whole cell at r²SCAN's structures. Its value is its difference from r²SCAN on 4×4, added to r²SCAN's. Taking that on 3×3 instead moves the energies and shifts that are given by up to 0.02 eV. For 4 of HSE06's sites our DFT code warned that a state with a gap or unpaired electrons might lie lower, which wasn't pursued. Band edges are the bulk crystal's in the same functional, placed in the cell by the potential at its atoms. For the lower density, only each region's lowest site, and any undistorted rival of a distorted one, were relaxed again by r²SCAN in a wider cell, with spin where they had it and values on 3×3. The meshes leave a change of under about 0.03 eV between the densities unresolved. A site has spin only where a moment is given. Nothing has spin–orbit coupling.", "check_against_measurements": "This method failed its check against measurements: r²SCAN missed 14 segregation and partition energies at silicides and germanides by 0.46 eV (root mean square), against 0.28 eV for guessing zero, though nearly all of those rest on one study each and about half weren't at equilibrium. Its shifts at the lowest site missed 22 measured changes in the effective barrier, mostly at unknown densities of dopant, by 0.26 eV, against 0.29 eV for guessing no change, and had the right sign for only 11 of the 15 that were 0.1 eV or more. No measurement tested the segregation energy from the semiconductor's interior, which site is lowest, the barriers themselves, or any value in HSE06 or at the lower density.", "numerical_checks": "In 24 cases at contacts, r²SCAN single points in VASP came within 0.08 eV of our DFT code's for one segregation energy each and any shift, and a finer k-mesh moved those by up to 0.04 eV. A longer search found no lower site for that energy but for a form of Se in Si that only a dense sheet can take. A slab thinner by a fifth moved four dopants' energies at one contact by up to 0.07 eV from the semiconductor's interior and 0.13 eV from the metal's.", "limits": "This is one ordered interface at 0 K, with one dopant atom in each cell. It has no steps, dislocations, vacancies, clusters or second phases, which can dominate a real sample, and nothing tests whether so much of the dopant would dissolve.", "interface": "Calculated figures here are r²SCAN's, unless another method is named. NiSi (MnP type, space group Pnma, with a = 5.11, b = 3.35 and c = 5.57 Å before straining) is laid with its (101) face on Si(111), and its [1 0 −1] direction along the semiconductor's [1 0 −1]. The semiconductor has r²SCAN's own lattice, and the contact is strained to fit it, by +1.9% along that direction and −0.4% across it. That leaves it under a mean tension of 2.4 GPa, which a relaxed film lacks. That stress lowers a dopant's energy inside the contact by about 0.08 eV for each 5 Å³ that it adds, and does the opposite for one that shrinks the crystal. This orientation was picked because it fits a small cell, and needn't be the one in which a real film grows. The Si ends in a plane of 4 Si. The next plane has 4 Si, and the one over it 4 Ni and 2 Si. At the interface, 3 Si lie off the contact's own sites, and are counted with it. The bonds from the semiconductor to the contact, up to 1.2 times the sum of the covalent radii, are 4 Si–Si of 2.31 to 2.40 Å. The slab has 29 Å of the semiconductor under 15 Å of the contact. The contact's far face is held on the strained crystal's sites, and is bare. Hydrogen closes every bond of the semiconductor's far face. The learned potential PET-MAD searched over where each crystal ends and how the two lie, with single atoms of Ni and Si added or removed, and r²SCAN relaxed 10 of its lowest structures. The lowest of those was taken. Short anneals with that potential then found no lower arrangement of the same atoms. The search may have missed a lower structure, and kept only abrupt ones, so any mixing or further reaction of the two crystals is left out. The structure wasn't compared with a measured one.", "definitions": "The segregation energy is that of the cell with H on the lowest site found at the interface, less that with it on the lowest found in one side's interior, both as an interstitial. It is negative where the dopant prefers the interface, which reaches from about 3.1 Å under the boundary to 3.5 Å over it. The boundary is the height at which Si, below, meets NiSi. The energies in sites count from that lowest site at the interface. Every cell is neutral and has one dopant, so in an interior too the dopants form a sheet. Its carriers can pass to the other side, 1 to 2 nm away, so that reference isn't a bulk crystal's at a set Fermi level. The shift is the doped cell's barrier for electrons less the clean cell's, from the electrostatic potential at the deep atoms of each side, so that it includes any band bending in the first 1 to 2 nm. The barrier for holes changes by as much the other way. A barrier lies between the Fermi level and a band edge of bulk Si, and is negative where the Fermi level is in that band. H was also tried in place of Ni or Si, with DFT only where the potential put that near the lowest. Sites that replace different atoms are compared at the chemical potentials that the crystals Si and NiSi set.", "dopant_density_in_1e14_per_cm2": 1.95, "segregation_energy_eV": {"from the interior of Si": {"r2SCAN": -1.69, "HSE06": -1.81}, "from the interior of NiSi": {"r2SCAN": -1.02, "HSE06": -0.96}}, "electron_barrier_shift_eV": {"r2SCAN": 0.24, "HSE06": 0.3}, "lowest_site_at_the_interface": {"relaxed_in": "r2SCAN", "place": "the interface", "sort": "as an interstitial", "height_over_the_boundary_A": 0.5, "neighbours": "1 Si at 1.53 Å"}, "partition_energy_eV": {"inside NiSi less inside Si": {"r2SCAN": -0.67, "HSE06": -0.85}}, "barriers_eV": {"r2SCAN": {"clean": {"for electrons": 0.39, "for holes": 0.39}, "doped": {"for electrons": 0.63, "for holes": 0.15}}, "HSE06": {"clean": {"for electrons": 0.52, "for holes": 0.64}, "doped": {"for electrons": 0.82, "for holes": 0.34}}}, "at_a_lower_density_in_r2SCAN": {"dopant_density_in_1e14_per_cm2": 0.97, "segregation_energy_eV": {"from the interior of Si": -1.77, "from the interior of NiSi": -1.06}, "electron_barrier_shift_eV": 0.11, "neighbours_at_the_interface": "1 Si at 1.54 Å"}, "sites": [{"relaxed_in": "r2SCAN", "place": "the interior of Si", "sort": "as an interstitial", "height_over_the_boundary_A": -15.7, "neighbours": "2 Si at 1.62 Å", "counts_as_the_interface": false, "energy_eV": {"r2SCAN": 1.69, "HSE06": 1.81}, "raises_the_upper_ends_levels_against_the_lowers_by_eV": {"r2SCAN": 0.33}}, {"relaxed_in": "r2SCAN", "place": "the interior of Si", "sort": "as an interstitial", "height_over_the_boundary_A": -14.1, "neighbours": "2 Si at 1.61 Å", "counts_as_the_interface": false, "energy_eV": {"r2SCAN": 1.71}, "raises_the_upper_ends_levels_against_the_lowers_by_eV": {"r2SCAN": 0.4}}, {"relaxed_in": "r2SCAN", "place": "the interface", "sort": "as an interstitial", "height_over_the_boundary_A": 0.5, "neighbours": "1 Si at 1.53 Å", "counts_as_the_interface": true, "energy_eV": {"r2SCAN": 0.0, "HSE06": 0.0}, "electron_barrier_shift_eV": {"r2SCAN": 0.24, "HSE06": 0.3}}, {"relaxed_in": "r2SCAN", "place": "the interface", "sort": "as an interstitial", "height_over_the_boundary_A": 0.5, "neighbours": "1 Si at 1.54 Å", "counts_as_the_interface": true, "energy_eV": {"r2SCAN": 0.03, "HSE06": 0.04}, "electron_barrier_shift_eV": {"r2SCAN": 0.24, "HSE06": 0.29}}, {"relaxed_in": "r2SCAN", "place": "the interface", "sort": "as an interstitial", "height_over_the_boundary_A": 1.2, "neighbours": "1 Ni at 1.51 Å", "largest_move_of_another_atom_A": 0.6, "counts_as_the_interface": true, "energy_eV": {"r2SCAN": 0.33}, "electron_barrier_shift_eV": {"r2SCAN": 0.13}}, {"relaxed_in": "r2SCAN", "place": "the interface", "sort": "as an interstitial", "height_over_the_boundary_A": 1.2, "neighbours": "1 Ni at 1.60 Å and 1 Si at 1.67 Å", "largest_move_of_another_atom_A": 0.9, "counts_as_the_interface": true, "energy_eV": {"r2SCAN": 0.32}, "electron_barrier_shift_eV": {"r2SCAN": 0.18}}, {"relaxed_in": "r2SCAN", "place": "the interior of NiSi", "sort": "as an interstitial", "height_over_the_boundary_A": 8.8, "neighbours": "3 Ni at 1.67 to 1.75 Å", "counts_as_the_interface": false, "energy_eV": {"r2SCAN": 1.03}}, {"relaxed_in": "r2SCAN", "place": "the interior of NiSi", "sort": "as an interstitial", "height_over_the_boundary_A": 9.6, "neighbours": "3 Ni at 1.67 to 1.75 Å", "counts_as_the_interface": false, "energy_eV": {"r2SCAN": 1.02, "HSE06": 0.96}}], "change_in_an_electrons_potential_energy": {"about": "In r²SCAN, with the dopant on that lowest site: the median over the other atoms in slices of 4 Å, against the deep atoms of Si.", "height_over_the_boundary_A": [-30, -27, -23, -18, -14, -10, -6, -2, 2, 6, 10, 14, 16], "eV": [0.0, 0.0, 0.0, 0.0, 0.0, 0.0, 0.01, 0.01, -0.17, -0.23, -0.24, -0.24, -0.24]}, "structures": {"about": "Cartesian positions in Å, both relaxed in r²SCAN. The doped one has the lowest site at the interface, and began from PET-MAD's relaxed structure. Atoms count from 1.", "cell": [[0.0, 6.6678, 0.0], [-7.6993, 0.0, 0.0], [0.0, 0.0, 60.8106]], "boundary_z": 38.18, "held_atoms": [1, 2, 8, 9, 15, 16, 22, 23, 29, 30, 31, 32, 126, 127, 128, 129, 130, 131, 132, 133, 145, 146, 147, 148, 149, 150, 151, 152], "clean": ["Si -5.764 3.333 7.995", "Si -3.839 4.444 8.755", "Si -3.841 4.445 11.110", "Si -1.916 5.556 11.897", "Si -1.918 5.556 14.254", "Si -7.692 6.667 15.041", "Si -7.694 6.668 17.399", "Si -7.689 6.666 7.995", "Si -5.764 1.110 8.755", "Si -5.766 1.111 11.110", "Si -3.841 2.222 11.897", "Si -3.843 2.222 14.254", "Si -1.918 3.333 15.040", "Si -1.919 3.334 17.398", "Si -1.914 3.333 7.995", "Si -7.689 4.444 8.755", "Si -7.691 4.445 11.110", "Si -5.766 5.556 11.897", "Si -5.767 5.556 14.254", "Si -3.843 6.667 15.041", "Si -3.844 6.668 17.399", "Si -3.839 6.666 7.995", "Si -1.914 1.110 8.755", "Si -1.916 1.111 11.110", "Si -7.691 2.222 11.897", "Si -7.692 2.222 14.254", "Si -5.768 3.333 15.040", "Si -5.769 3.334 17.398", "H -5.764 3.333 6.500", "H -7.689 6.666 6.500", "H -1.914 3.333 6.500", "H -3.839 6.666 6.500", "Si -5.769 1.111 18.185", "Si -5.771 1.112 20.543", "Si -3.846 2.223 21.330", "Si -3.848 2.224 23.688", "Si -1.924 3.335 24.477", "Si -1.927 3.335 26.836", "Si -7.701 4.447 27.620", "Si -7.705 4.447 29.979", "Si -5.787 5.563 30.772", "Si -7.694 4.445 18.184", "Si -7.695 4.445 20.542", "Si -5.770 5.556 21.327", "Si -5.771 5.556 23.684", "Si -3.848 6.668 24.470", "Si -3.850 6.668 26.827", "Si -1.921 1.106 27.607", "Si -1.919 1.102 29.961", "Si -7.706 2.220 30.753", "Si -1.919 1.111 18.186", "Si -1.921 1.112 20.544", "Si -7.696 2.223 21.331", "Si -7.697 2.224 23.690", "Si -5.772 3.335 24.477", "Si -5.774 3.337 26.837", "Si -3.850 4.451 27.625", "Si -3.853 4.455 29.987", "Si -1.925 5.557 30.784", "Si -3.844 4.445 18.184", "Si -3.845 4.445 20.541", "Si -1.921 5.556 21.329", "Si -1.922 5.557 23.686", "Si -7.695 6.667 24.469", "Si -7.695 6.666 26.825", "Si -5.773 1.112 27.617", "Si -5.773 1.114 29.975", "Si -3.835 2.222 30.738", "Si -5.798 5.563 33.134", "Si -3.870 0.010 33.894", "Si -3.900 0.019 36.244", "Si -2.466 1.166 39.442", "Si -7.708 2.221 33.108", "Si -5.756 3.308 33.832", "Si -5.720 3.309 36.163", "Si -3.847 4.466 37.010", "Si -4.459 4.518 39.267", "Si -1.931 5.559 33.153", "Si -0.018 0.022 33.955", "Si -0.022 0.046 36.338", "Si -5.736 1.171 39.537", "Si -3.822 2.220 33.085", "Si -1.918 3.331 33.937", "Si -1.917 3.329 36.315", "Si -7.625 4.435 36.931", "Si -6.796 4.504 39.088", "Ni -0.251 4.511 40.892", "Ni -4.119 6.390 40.586", "Ni -2.935 6.154 42.953", "Ni -6.649 4.504 42.990", "Si -1.287 4.507 42.937", "Si -6.411 6.209 41.332", "Si -1.841 6.068 40.905", "Si -4.433 4.504 42.044", "Ni -4.482 4.506 44.382", "Ni -0.663 6.203 44.421", "Si -2.921 6.168 45.222", "Si -6.087 6.167 44.586", "Si -0.969 4.506 45.960", "Ni -0.275 1.161 40.704", "Ni -4.120 2.625 40.572", "Ni -2.932 2.857 42.950", "Ni -6.735 1.175 43.041", "Si -1.319 1.171 42.796", "Si -6.422 2.802 41.316", "Si -1.830 2.938 40.898", "Si -4.513 1.179 42.290", "Ni -4.459 1.173 44.488", "Ni -0.663 2.810 44.419", "Si -2.919 2.846 45.221", "Si -6.087 2.845 44.589", "Si -0.984 1.173 45.986", "Si -5.783 1.142 37.133", "Si -2.011 1.109 37.122", "Ni -7.106 6.168 46.731", "Ni -3.223 4.506 46.779", "Si -5.490 4.506 46.557", "Ni -0.964 4.506 48.223", "Ni -4.854 6.166 48.154", "Ni -3.620 6.172 50.486", "Ni -7.413 4.506 50.539", "Si -1.994 4.506 50.356", "Si -7.100 6.171 48.990", "Si -2.577 6.169 48.375", "Si -5.177 4.506 49.728", "Ni -5.131 4.506 51.980", "Ni -1.325 6.173 51.924", "Ni -0.077 6.173 54.255", "Ni -3.883 4.506 54.311", "Si -6.162 4.506 54.104", "Si -3.571 6.173 52.748", "Si -6.744 6.173 52.130", "Si -1.636 4.506 53.486", "Ni -7.107 2.845 46.732", "Ni -3.230 1.173 46.799", "Si -5.508 1.172 46.588", "Ni -0.968 1.173 48.227", "Ni -4.854 2.846 48.154", "Ni -3.620 2.840 50.486", "Ni -7.413 1.172 50.532", "Si -1.996 1.172 50.365", "Si -7.100 2.842 48.990", "Si -2.577 2.843 48.376", "Si -5.171 1.172 49.724", "Ni -5.131 1.172 51.980", "Ni -1.325 2.839 51.924", "Ni -0.077 2.839 54.255", "Ni -3.883 1.172 54.311", "Si -6.162 1.172 54.104", "Si -3.571 2.839 52.748", "Si -6.744 2.839 52.130", "Si -1.636 1.172 53.486"], "doped": ["Si -5.764 3.333 7.940", "Si -3.839 4.444 8.700", "Si -3.845 4.457 11.055", "Si -1.921 5.569 11.842", "Si -1.926 5.579 14.199", "Si -7.702 6.691 14.985", "Si -7.707 6.702 17.343", "Si -7.689 6.666 7.940", "Si -5.764 1.110 8.699", "Si -5.770 1.123 11.054", "Si -3.846 2.235 11.841", "Si -3.851 2.245 14.198", "Si -1.927 3.357 14.984", "Si -1.932 3.367 17.342", "Si -1.914 3.333 7.940", "Si -7.689 4.444 8.700", "Si -7.695 4.457 11.055", "Si -5.771 5.569 11.842", "Si -5.776 5.579 14.199", "Si -3.852 6.691 14.985", "Si -3.857 6.702 17.343", "Si -3.839 6.666 7.940", "Si -1.914 1.110 8.699", "Si -1.921 1.123 11.054", "Si -7.696 2.235 11.841", "Si -7.701 2.245 14.198", "Si -5.777 3.357 14.984", "Si -5.782 3.367 17.342", "H -5.764 3.333 6.445", "H -7.689 6.666 6.445", "H -1.914 3.333 6.445", "H -3.839 6.666 6.445", "Si -5.783 1.146 18.129", "Si -5.788 1.157 20.487", "Si -3.864 2.269 21.274", "Si -3.869 2.279 23.632", "Si -1.945 3.392 24.420", "Si -1.951 3.402 26.780", "Si -7.726 4.516 27.561", "Si -7.733 4.528 29.918", "Si -5.815 5.643 30.717", "Si -7.707 4.480 18.128", "Si -7.712 4.490 20.485", "Si -5.788 5.602 21.270", "Si -5.792 5.611 23.627", "Si -3.870 6.724 24.414", "Si -3.875 6.734 26.771", "Si -1.947 1.173 27.551", "Si -1.948 1.179 29.904", "Si -7.735 2.304 30.690", "Si -1.933 1.146 18.129", "Si -1.938 1.156 20.488", "Si -7.713 2.270 21.274", "Si -7.718 2.280 23.632", "Si -5.793 3.392 24.420", "Si -5.798 3.403 26.779", "Si -3.876 4.518 27.570", "Si -3.881 4.530 29.932", "Si -1.953 5.635 30.726", "Si -3.857 4.480 18.128", "Si -3.862 4.490 20.485", "Si -1.939 5.602 21.272", "Si -1.943 5.612 23.630", "Si -7.717 6.724 24.411", "Si -7.720 6.734 26.766", "Si -5.799 1.179 27.559", "Si -5.803 1.191 29.917", "Si -3.865 2.297 30.683", "Si -5.830 5.653 33.080", "Si -3.898 0.091 33.845", "Si -3.922 0.092 36.201", "Si -2.504 1.176 39.414", "Si -7.741 2.320 33.042", "Si -5.787 3.399 33.778", "Si -5.769 3.410 36.107", "Si -3.889 4.540 36.984", "Si -4.567 4.519 39.245", "Si -1.961 5.644 33.095", "Si -0.053 0.127 33.881", "Si -0.061 0.170 36.256", "Si -5.777 1.221 39.484", "Si -3.857 2.301 33.031", "Si -1.958 3.415 33.881", "Si -1.953 3.432 36.261", "Si -7.682 4.589 36.838", "Si -6.927 4.251 38.979", "Ni -0.258 4.529 40.905", "Ni -4.139 6.386 40.576", "Ni -2.954 6.142 42.965", "Ni -6.648 4.494 42.996", "Si -1.298 4.501 42.930", "Si -6.384 6.190 41.327", "Si -1.885 6.047 40.897", "Si -4.432 4.490 42.029", "Ni -4.483 4.487 44.381", "Ni -0.669 6.189 44.423", "Si -2.925 6.153 45.227", "Si -6.084 6.152 44.591", "Si -0.968 4.495 45.964", "Ni -0.291 1.067 40.712", "Ni -4.151 2.615 40.571", "Ni -2.935 2.842 42.944", "Ni -6.740 1.151 43.057", "Si -1.329 1.149 42.801", "Si -6.470 2.770 41.359", "Si -1.813 2.915 40.882", "Si -4.519 1.163 42.294", "Ni -4.458 1.163 44.496", "Ni -0.666 2.802 44.415", "Si -2.921 2.837 45.217", "Si -6.087 2.831 44.592", "Si -0.984 1.165 45.984", "Si -5.803 1.222 37.061", "Si -2.040 1.208 37.077", "Ni -7.106 6.160 46.733", "Ni -3.222 4.496 46.785", "Si -5.489 4.498 46.557", "Ni -0.963 4.500 48.226", "Ni -4.854 6.160 48.157", "Ni -3.619 6.169 50.486", "Ni -7.414 4.503 50.540", "Si -1.995 4.503 50.360", "Si -7.100 6.167 48.992", "Si -2.577 6.163 48.376", "Si -5.178 4.501 49.730", "Ni -5.131 4.506 51.980", "Ni -1.325 6.173 51.924", "Ni -0.077 6.173 54.255", "Ni -3.883 4.506 54.311", "Si -6.162 4.506 54.104", "Si -3.571 6.173 52.748", "Si -6.744 6.173 52.130", "Si -1.636 4.506 53.486", "Ni -7.108 2.836 46.734", "Ni -3.229 1.164 46.800", "Si -5.507 1.164 46.592", "Ni -0.968 1.167 48.228", "Ni -4.855 2.840 48.157", "Ni -3.620 2.837 50.487", "Ni -7.415 1.169 50.534", "Si -1.997 1.170 50.367", "Si -7.099 2.836 48.993", "Si -2.578 2.837 48.377", "Si -5.170 1.167 49.726", "Ni -5.131 1.172 51.980", "Ni -1.325 2.839 51.924", "Ni -0.077 2.839 54.255", "Ni -3.883 1.172 54.311", "Si -6.162 1.172 54.104", "Si -3.571 2.839 52.748", "Si -6.744 2.839 52.130", "Si -1.636 1.172 53.486", "H -6.966 2.751 38.666"]}, "run_times": ["r²SCAN relaxation in our DFT code, 44 runs (152 to 305 atoms): 199 to 917 s each on 16 vCPUs (AMD EPYC, Intel Xeon).", "search of the dopant's sites with the learned potential PET-MAD (152 atoms): 987 s on 16 vCPUs (AMD EPYC).", "r²SCAN single point in our DFT code, 27 runs (2 to 305 atoms): 3 to 846 s each on 16 vCPUs (AMD EPYC).", "HSE06 single point in our DFT code, 10 runs (152 to 153 atoms): 250 to 651 s each on 32 vCPUs (AMD EPYC).", "r²SCAN band edges of a bulk crystal in our DFT code, 2 runs (2 atoms): 5 s each on 16 vCPUs (AMD EPYC).", "HSE06 band edges of a bulk crystal in our DFT code (2 atoms): 7 s on 16 vCPUs (AMD EPYC)."]}